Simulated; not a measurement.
{"material": "KTaO₃/NaNbO₃ on KTaO₃(001)", "family": "junctions of perovskite oxides", "design": {"substrate": "KTaO3", "face": "001", "first": "KTaO3", "second": "NaNbO3"}, "junction": "KTaO₃/NaNbO₃ on KTaO₃(001)", "structure": "perovskite", "substrate": "KTaO₃", "face": "(001)", "method": {"program": "dft", "version": "0.2.0 for most permittivities and relaxations of superlattices", "settings": "PAW at 520 eV. Each layer is relaxed in r²SCAN as a strained bulk crystal. Its band edges are those of a dielectric-dependent hybrid, which is PBE0 with its share of exact exchange set once to the inverse of the layer's electronic permittivity in r²SCAN. r²SCAN adds the shifts from a finer k-mesh and from spin–orbit coupling. The potentials at the atoms of an r²SCAN superlattice line up the two layers, whose middles are held while the interfaces relax, and the barriers are the mean of its two interfaces'."}, "check_against_measurements": {"summary": "The barrier for holes was compared with five measured junctions (Schafranek et al., 2011; Treske et al., 2015; Baniecki et al., 2017; Kim et al., 2019; Hoffmann et al., 2026), which are too few for a verdict. Two of the five are photoemission values that their authors think 0.3 and 0.4 eV too small, and two more junctions were left out since laboratories disagree. Its mean error was 0.58 eV in a value, more than the measured values' mean size of 0.34 eV, and 0.43 eV in a change between two junctions, which beats predicting no change (0.73 eV) only through one of the five. Two barriers calculated as 1.1 eV were measured as 0.16 and 0.30 eV, and one calculated as −0.54 eV as 0.15 eV. HSE06, which hadn't been chosen beforehand, did better on the same five, with 0.37 eV in a value and 0.16 eV in a change. The barrier for electrons did worse than predicting no change, with a mean error of 1.2 eV on six junctions, whose values were derived from valence offsets and gaps, or from tunnelling fits that their authors call underestimates (Kim et al., 2017 and 2019; Cho et al., 2021). Alloys and the gaps are unchecked.", "properties": {"barrier for holes": {"bar": "missed, with too few cases, an error in a change of 0.43 eV, against a bar of 0.35 and 0.73 for predicting no change, and an error in a value of 0.58 eV, against a bar of 0.17", "least_change_taken_as_resolved": "0.75 eV"}}, "failed": {"barrier for electrons": "an error in a change of 0.83 eV, against a bar of 0.13 and 0.27 for predicting no change"}}, "warnings": "An alloy is one small ordered cell, the interfaces are undoped, and the atoms don't vibrate. Whether a layer could be grown, or would relax its strain, separate or take another structure, is untested. Each bulk layer keeps a centre of inversion, so a ferroelectric is calculated unpolarised. The superlattice's free planes can polarise. In five junctions with a titanate, barring their moves in the plane changed the r²SCAN line-up by up to 0.05 eV. Relaxed in the DFT code's r²SCAN, eleven alloys' lattice constants lay from 0.1% below to 0.8% above the interpolated ones, so an alloy's strains can be out by that much. Two B cations in equal amounts are in rock-salt order, whose gap may be far from a random alloy's. The layers share an AO plane at one interface and a BO₂ plane at the other, and the barriers are the mean of the two. Those planes leave no charge even where the cations' valences differ, so any electron gas is left out.", "definitions": "The barrier for electrons is the second layer's conduction edge less the first's, and that for holes is the first's valence edge less the second's. Of the four methods, the last is the result, and the only one that the check against measurements speaks of. The substrate only sets the lattice in the plane. Strain is positive under tension, against a lattice that in an alloy is interpolated linearly between calculated ones.", "barriers_from_the_first_layer_into_the_second_eV": {"r²SCAN": {"electrons": -0.409, "holes": -0.075}, "HSE06": {"electrons": -0.455, "holes": -0.098}, "dielectric-dependent hybrid": {"electrons": -0.511, "holes": -0.242}, "that hybrid with spin–orbit coupling": {"electrons": -0.386, "holes": -0.242}}, "calculated_alignment": "straddling (type I)", "layers": [{"material": "KTaO₃", "is_an_ordered_model_of_an_alloy": false, "strains_along_the_cell_vectors_in_the_plane_percent": [0.0, 0.0], "principal_strains_in_the_plane_percent": [0.0, 0.0], "strain_along_the_growth_percent": -0.0, "mean_bonds_A": {"Ta–O": 1.995}, "mean_B_O_B_angles_degrees": {"in the plane": 180.0, "across the plane": 180.0}, "electronic_permittivity_r2scan": 4.91, "share_of_exact_exchange": 0.204, "orbitals_of_the_edges_r2scan": {"valence": {"O 2p": 1.0}, "conduction": {"Ta 5d": 1.0}}, "gap_eV": {"r²SCAN": 2.626, "HSE06": 3.579, "dielectric-dependent hybrid": 3.922, "that hybrid with spin–orbit coupling": 3.775}, "structure_before_relaxing_A": {"symbols": ["O", "O", "O", "O", "O", "O", "O", "O", "O", "O", "O", "O", "Ta", "Ta", "Ta", "Ta", "K", "K", "K", "K"], "cell": [[5.643, 0.0, 0.0], [0.0, 5.643, 0.0], [0.0, 0.0, 7.98]], "positions": [[1.269675, 1.551825, -0.19951], [4.091175, 1.269675, 0.19951], [1.551825, 4.373325, -0.19951], [4.373325, 4.091175, 0.19951], [0.282136, 0.0, 1.995], [2.539364, 2.8215, 1.995], [1.269675, 1.551825, 4.18951], [4.091175, 1.269675, 3.79049], [1.551825, 4.373325, 4.18951], [4.373325, 4.091175, 3.79049], [-0.282136, 0.0, 5.985], [3.103636, 2.8215, 5.985], [0.0, 0.0, 0.0], [2.8215, 2.8215, 0.0], [0.0, 0.0, 3.99], [2.8215, 2.8215, 3.99], [2.8215, 0.0, 1.995], [0.0, 2.8215, 1.995], [2.8215, 0.0, 5.985], [0.0, 2.8215, 5.985]]}, "structure_after_relaxing_A": {"symbols": ["O", "O", "O", "O", "O", "O", "O", "O", "O", "O", "O", "O", "Ta", "Ta", "Ta", "Ta", "K", "K", "K", "K"], "cell": [[5.643, 0.0, 0.0], [0.0, 5.643, 0.0], [0.0, 0.0, 7.979833]], "positions": [[1.410542, 1.410984, 7.979311], [4.232042, 1.410516, 0.000522], [1.410958, 4.232484, 7.979311], [4.232458, 4.232016, 0.000522], [0.000791, -5.2e-05, 1.994958], [2.820709, 2.821448, 1.994958], [1.410542, 1.410984, 3.990439], [4.232042, 1.410516, 3.989395], [1.410958, 4.232484, 3.990439], [4.232458, 4.232016, 3.989395], [5.642209, 5.2e-05, 5.984875], [2.822291, 2.821552, 5.984875], [0.0, -0.0, 0.0], [2.8215, 2.8215, 0.0], [0.0, -0.0, 3.989917], [2.8215, 2.8215, 3.989917], [2.821659, -0.000217, 1.994958], [-0.000159, 2.821283, 1.994958], [2.821341, 0.000217, 5.984875], [0.000159, 2.821717, 5.984875]]}}, {"material": "NaNbO₃", "is_an_ordered_model_of_an_alloy": false, "strains_along_the_cell_vectors_in_the_plane_percent": [2.75, 2.75], "principal_strains_in_the_plane_percent": [2.75, 2.75], "strain_along_the_growth_percent": -0.6, "mean_bonds_A": {"Nb–O": 1.999}, "mean_B_O_B_angles_degrees": {"in the plane": 164.4, "across the plane": 156.8}, "electronic_permittivity_r2scan": 5.62, "share_of_exact_exchange": 0.178, "orbitals_of_the_edges_r2scan": {"valence": {"O 2p": 0.999}, "conduction": {"O 2p": 0.034, "Nb 4d": 0.963}}, "gap_eV": {"r²SCAN": 2.142, "HSE06": 3.027, "dielectric-dependent hybrid": 3.168, "that hybrid with spin–orbit coupling": 3.147}, "structure_before_relaxing_A": {"symbols": ["O", "O", "O", "O", "O", "O", "O", "O", "O", "O", "O", "O", "Nb", "Nb", "Nb", "Nb", "Na", "Na", "Na", "Na"], "cell": [[5.643, 0.0, 0.0], [0.0, 5.643, 0.0], [0.0, 0.0, 7.641623]], "positions": [[1.269675, 1.551825, -0.191037], [4.091175, 1.269675, 0.191037], [1.551825, 4.373325, -0.191037], [4.373325, 4.091175, 0.191037], [0.282155, 0.0, 1.910406], [2.539345, 2.8215, 1.910406], [1.269675, 1.551825, 4.011849], [4.091175, 1.269675, 3.629774], [1.551825, 4.373325, 4.011849], [4.373325, 4.091175, 3.629774], [-0.282155, 0.0, 5.731217], [3.103655, 2.8215, 5.731217], [0.0, 0.0, 0.0], [2.8215, 2.8215, 0.0], [0.0, 0.0, 3.820811], [2.8215, 2.8215, 3.820811], [2.8215, 0.0, 1.910406], [0.0, 2.8215, 1.910406], [2.8215, 0.0, 5.731217], [0.0, 2.8215, 5.731217]]}, "structure_after_relaxing_A": {"symbols": ["O", "O", "O", "O", "O", "O", "O", "O", "O", "O", "O", "O", "Nb", "Nb", "Nb", "Nb", "Na", "Na", "Na", "Na"], "cell": [[5.643, 0.0, 0.0], [0.0, 5.643, 0.0], [0.0, 0.0, 7.720411]], "positions": [[1.410083, 1.41151, 7.446484], [4.231583, 1.40999, 0.273927], [1.411417, 4.23301, 7.446484], [4.232917, 4.23149, 0.273927], [0.396273, 4.8e-05, 1.930103], [2.425227, 2.821548, 1.930103], [1.410083, 1.41151, 4.134132], [4.231583, 1.40999, 3.586278], [1.411417, 4.23301, 4.134132], [4.232917, 4.23149, 3.586278], [5.246727, -4.8e-05, 5.790308], [3.217773, 2.821452, 5.790308], [0.0, 0.0, -0.0], [2.8215, 2.8215, -0.0], [-0.0, 0.0, 3.860205], [2.8215, 2.8215, 3.860205], [2.866687, -0.000634, 1.930103], [-0.045187, 2.820866, 1.930103], [2.776313, 0.000634, 5.790308], [0.045187, 2.822134, 5.790308]]}}], "superlattice": {"thicknesses_A": {"KTaO₃": 21.9, "NaNbO₃": 25.1}, "atoms_held": [1, 3, 6, 8, 11, 14, 17, 20, 23, 26, 29, 31, 34, 36, 39, 42, 45, 48, 51, 53, 56, 59, 63, 66, 70, 73, 76, 79, 82, 85, 89, 92, 95, 98, 102, 105, 108, 111, 115, 118], "structure_before_relaxing_A": {"symbols": ["O", "O", "O", "O", "O", "O", "O", "O", "O", "O", "O", "O", "O", "O", "O", "O", "O", "O", "O", "O", "O", "O", "O", "O", "O", "O", "O", "O", "O", "O", "O", "O", "O", "Ta", "Ta", "Ta", "Ta", "Ta", "Ta", "Ta", "Ta", "Ta", "Ta", "Ta", "K", "K", "K", "K", "K", "K", "K", "K", "K", "K", "K", "O", "O", "O", "O", "O", "O", "O", "O", "O", "O", "O", "O", "O", "O", "O", "O", "O", "O", "O", "O", "O", "O", "O", "O", "O", "O", "O", "O", "O", "O", "O", "O", "O", "O", "O", "O", "O", "O", "O", "Nb", "Nb", "Nb", "Nb", "Nb", "Nb", "Nb", "Nb", "Nb", "Nb", "Nb", "Nb", "Nb", "Na", "Na", "Na", "Na", "Na", "Na", "Na", "Na", "Na", "Na", "Na", "Na", "Na"], "cell": [[5.643, 0.0, 0.0], [0.0, 5.643, 0.0], [0.0, 0.0, 47.035876]], "positions": [[1.410542, 1.410984, 47.035354], [1.410542, 1.410984, 7.979311], [1.410542, 1.410984, 15.959144], [4.232042, 1.410516, 7.980355], [4.232042, 1.410516, 15.960188], [1.410958, 4.232484, 47.035354], [1.410958, 4.232484, 7.979311], [1.410958, 4.232484, 15.959144], [4.232458, 4.232016, 7.980355], [4.232458, 4.232016, 15.960188], [0.000791, 5.642948, 1.994958], [0.000791, 5.642948, 9.974791], [0.000791, 5.642948, 17.954624], [2.820709, 2.821448, 1.994958], [2.820709, 2.821448, 9.974791], [2.820709, 2.821448, 17.954624], [1.410542, 1.410984, 3.990439], [1.410542, 1.410984, 11.970272], [1.410542, 1.410984, 19.950105], [4.232042, 1.410516, 3.989395], [4.232042, 1.410516, 11.969228], [4.232042, 1.410516, 19.949061], [1.410958, 4.232484, 3.990439], [1.410958, 4.232484, 11.970272], [1.410958, 4.232484, 19.950105], [4.232458, 4.232016, 3.989395], [4.232458, 4.232016, 11.969228], [4.232458, 4.232016, 19.949061], [5.642209, 5.2e-05, 5.984875], [5.642209, 5.2e-05, 13.964708], [2.822291, 2.821552, 5.984875], [2.822291, 2.821552, 13.964708], [2.822291, 2.821552, 21.944541], [-0.0, -0.0, -0.0], [-0.0, -0.0, 7.979833], [-0.0, -0.0, 15.959666], [2.8215, 2.8215, 7.979833], [2.8215, 2.8215, 15.959666], [-0.0, -0.0, 3.989917], [-0.0, -0.0, 11.96975], [-0.0, -0.0, 19.949583], [2.8215, 2.8215, 3.989917], [2.8215, 2.8215, 11.96975], [2.8215, 2.8215, 19.949583], [2.821659, 5.642783, 1.994958], [2.821659, 5.642783, 9.974791], [2.821659, 5.642783, 17.954624], [5.642841, 2.821283, 1.994958], [5.642841, 2.821283, 9.974791], [5.642841, 2.821283, 17.954624], [2.821341, 0.000217, 5.984875], [2.821341, 0.000217, 13.964708], [0.000159, 2.821717, 5.984875], [0.000159, 2.821717, 13.964708], [0.000159, 2.821717, 21.944541], [1.410083, 1.41151, 23.600717], [1.410083, 1.41151, 31.321128], [1.410083, 1.41151, 39.041539], [4.231583, 1.40999, 24.148571], [4.231583, 1.40999, 31.868982], [4.231583, 1.40999, 39.589393], [4.231583, 1.40999, 0.273927], [1.411417, 4.23301, 23.600717], [1.411417, 4.23301, 31.321128], [1.411417, 4.23301, 39.041539], [4.232917, 4.23149, 24.148571], [4.232917, 4.23149, 31.868982], [4.232917, 4.23149, 39.589393], [4.232917, 4.23149, 0.273927], [0.396273, 4.8e-05, 25.804747], [0.396273, 4.8e-05, 33.525158], [0.396273, 4.8e-05, 41.245569], [2.425227, 2.821548, 25.804747], [2.425227, 2.821548, 33.525158], [2.425227, 2.821548, 41.245569], [1.410083, 1.41151, 28.008776], [1.410083, 1.41151, 35.729187], [1.410083, 1.41151, 43.449598], [4.231583, 1.40999, 27.460922], [4.231583, 1.40999, 35.181333], [4.231583, 1.40999, 42.901744], [1.411417, 4.23301, 28.008776], [1.411417, 4.23301, 35.729187], [1.411417, 4.23301, 43.449598], [4.232917, 4.23149, 27.460922], [4.232917, 4.23149, 35.181333], [4.232917, 4.23149, 42.901744], [5.246727, 5.642952, 21.944541], [5.246727, 5.642952, 29.664952], [5.246727, 5.642952, 37.385363], [5.246727, 5.642952, 45.105774], [3.217773, 2.821452, 29.664952], [3.217773, 2.821452, 37.385363], [3.217773, 2.821452, 45.105774], [-0.0, -0.0, 23.874644], [-0.0, -0.0, 31.595055], [-0.0, -0.0, 39.315466], [2.8215, 2.8215, 23.874644], [2.8215, 2.8215, 31.595055], [2.8215, 2.8215, 39.315466], [2.8215, 2.8215, 0.0], [-0.0, -0.0, 27.734849], [-0.0, -0.0, 35.45526], [-0.0, -0.0, 43.175671], [2.8215, 2.8215, 27.734849], [2.8215, 2.8215, 35.45526], [2.8215, 2.8215, 43.175671], [2.866687, 5.642366, 25.804747], [2.866687, 5.642366, 33.525158], [2.866687, 5.642366, 41.245569], [5.597813, 2.820866, 25.804747], [5.597813, 2.820866, 33.525158], [5.597813, 2.820866, 41.245569], [2.776313, 0.000634, 21.944541], [2.776313, 0.000634, 29.664952], [2.776313, 0.000634, 37.385363], [2.776313, 0.000634, 45.105774], [0.045187, 2.822134, 29.664952], [0.045187, 2.822134, 37.385363], [0.045187, 2.822134, 45.105774]]}, "structure_after_relaxing_A": {"symbols": ["O", "O", "O", "O", "O", "O", "O", "O", "O", "O", "O", "O", "O", "O", "O", "O", "O", "O", "O", "O", "O", "O", "O", "O", "O", "O", "O", "O", "O", "O", "O", "O", "O", "Ta", "Ta", "Ta", "Ta", "Ta", "Ta", "Ta", "Ta", "Ta", "Ta", "Ta", "K", "K", "K", "K", "K", "K", "K", "K", "K", "K", "K", "O", "O", "O", "O", "O", "O", "O", "O", "O", "O", "O", "O", "O", "O", "O", "O", "O", "O", "O", "O", "O", "O", "O", "O", "O", "O", "O", "O", "O", "O", "O", "O", "O", "O", "O", "O", "O", "O", "O", "Nb", "Nb", "Nb", "Nb", "Nb", "Nb", "Nb", "Nb", "Nb", "Nb", "Nb", "Nb", "Nb", "Na", "Na", "Na", "Na", "Na", "Na", "Na", "Na", "Na", "Na", "Na", "Na", "Na"], "cell": [[5.643, 0.0, 0.0], [0.0, 5.643, 0.0], [0.0, 0.0, 47.035876]], "positions": [[1.410583, 1.438127, 46.906466], [1.410542, 1.410984, 7.979311], [1.410714, 1.406799, 15.948385], [4.232042, 1.410516, 7.980355], [4.232689, 1.408011, 15.962158], [1.406137, 4.263908, 46.909321], [1.410958, 4.232484, 7.979311], [1.410459, 4.229738, 15.95324], [4.232458, 4.232016, 7.980355], [4.233085, 4.228213, 15.96636], [0.062131, 5.658498, 1.99766], [0.000791, 5.642948, 9.974791], [0.017161, 5.646068, 17.95146], [2.757003, 2.827053, 1.998661], [2.820709, 2.821448, 9.974791], [2.793349, 2.808767, 17.948728], [1.407144, 1.409865, 4.013737], [1.410542, 1.410984, 11.970272], [1.415488, 1.388428, 20.001711], [4.225693, 1.407951, 3.971193], [4.232042, 1.410516, 11.969228], [4.218437, 1.396576, 19.92858], [1.404982, 4.230168, 4.009968], [1.410958, 4.232484, 11.970272], [1.412457, 4.230499, 19.977943], [4.229351, 4.230508, 3.970045], [4.232458, 4.232016, 11.969228], [4.226594, 4.222237, 19.893506], [5.632037, 0.000494, 5.985603], [5.642209, 5.2e-05, 13.964708], [2.82957, 2.822785, 5.986028], [2.822291, 2.821552, 13.964708], [2.90183, 2.865379, 21.921289], [-0.029131, -0.105076, 0.002339], [0.0, 0.0, 7.979833], [0.010867, -0.001775, 15.956672], [2.8215, 2.8215, 7.979833], [2.82922, 2.818712, 15.958508], [0.014519, -0.00472, 3.990439], [0.0, 0.0, 11.96975], [0.062306, -0.019187, 19.943906], [2.828071, 2.815703, 3.990905], [2.8215, 2.8215, 11.96975], [2.892012, 2.809873, 19.944105], [2.816601, 5.613472, 1.998673], [2.821659, 5.642783, 9.974791], [2.840443, 5.636547, 17.950232], [5.644504, 2.798284, 1.999645], [5.642841, 2.821283, 9.974791], [5.662766, 2.812604, 17.947928], [2.825246, -0.001397, 5.986062], [2.821341, 0.000217, 13.964708], [0.00067, 2.820415, 5.986369], [0.000159, 2.821717, 13.964708], [0.065883, 2.780535, 21.893107], [1.610536, 1.185731, 23.679026], [1.410083, 1.41151, 31.321128], [1.507113, 1.2816, 39.040652], [4.390361, 1.56677, 24.017794], [4.231583, 1.40999, 31.868982], [4.342376, 1.536181, 39.589057], [4.238281, 1.436755, 0.086858], [1.248842, 4.05214, 23.844412], [1.411417, 4.23301, 31.321128], [1.28073, 4.118712, 39.036928], [4.067233, 4.373042, 24.035501], [4.232917, 4.23149, 31.868982], [4.089838, 4.347773, 39.593064], [4.227995, 4.257909, 0.094629], [0.206911, 0.038279, 25.826304], [0.396273, 4.8e-05, 33.525158], [0.368911, -0.080134, 41.241911], [2.519994, 2.667663, 25.806189], [2.425227, 2.821548, 33.525158], [2.43084, 2.754101, 41.232042], [1.593662, 1.205214, 28.012653], [1.410083, 1.41151, 35.729187], [1.622092, 1.190067, 43.393937], [4.43423, 1.625461, 27.538674], [4.231583, 1.40999, 35.181333], [4.42062, 1.58294, 42.926788], [1.220991, 4.042492, 27.934912], [1.411417, 4.23301, 35.729187], [1.189746, 3.987702, 43.400988], [4.030477, 4.418033, 27.490816], [4.232917, 4.23149, 35.181333], [4.032541, 4.429733, 42.936791], [5.472573, 5.603606, 21.909751], [5.252139, 5.664212, 29.664961], [5.246727, 5.642952, 37.385363], [5.404053, 5.702748, 45.089031], [3.175977, 2.860737, 29.670741], [3.217773, 2.821452, 37.385363], [3.104898, 2.895416, 45.097411], [0.220233, -0.030661, 23.861842], [0.0, 0.0, 31.595055], [0.167009, -0.009612, 39.278355], [3.000391, 2.840418, 23.903641], [2.8215, 2.8215, 31.595055], [2.997406, 2.843293, 39.346849], [2.822907, 2.70941, -0.0009], [0.207829, -0.021029, 27.7815], [0.0, 0.0, 35.45526], [-0.202627, 0.012894, 43.127493], [3.038558, 2.858939, 27.704849], [2.8215, 2.8215, 35.45526], [2.599289, 2.771938, 43.194697], [3.109795, 5.829422, 25.777743], [2.866687, 5.642366, 33.525158], [2.803306, 5.745633, 41.243222], [5.820617, 2.812406, 25.825271], [5.597813, 2.820866, 33.525158], [5.62271, 2.944043, 41.243319], [3.012569, -0.006637, 21.894446], [2.879818, -0.02992, 29.718414], [2.776313, 0.000634, 37.385363], [2.709685, -0.19612, 45.111507], [0.104996, 2.741862, 29.679471], [0.045187, 2.822134, 37.385363], [-0.124023, 2.69297, 45.118275]]}}, "run_times": ["r²SCAN relaxation of a strained layer in the DFT code, 4 runs (20 atoms): 20 to 51 s each on 16 vCPUs (AMD EPYC, Intel Xeon).", "r²SCAN bands and permittivity of a strained layer in the DFT code, 2 runs (20 atoms): 50 to 179 s each on 16 vCPUs (AMD EPYC, Intel Xeon).", "r²SCAN, HSE06, dielectric-dependent hybrid and spin–orbit levels of a strained layer in the DFT code, 2 runs (20 atoms): 105 to 224 s each on 16 vCPUs (AMD EPYC, Intel Xeon).", "r²SCAN relaxation of the superlattice (120 atoms): 714 s on 16 vCPUs (Intel Xeon)."]}